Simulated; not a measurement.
{"series": "Core levels after a step on bare Rh(111): MCl₄ dissociates at its bond to Cl", "what_changes": "the central atom M", "about": "These values are gathered from the members' own records, and the series may have further members that aren't given here. A pair of members is compared in the methods that have both. The methods disagree on it if two put it in opposite orders, each by more than any stated margin, and it's otherwise too close to tell if one is within that margin. Signs are counted likewise. A percentage is null where the mean size is within the margin. Agreement between methods doesn't show that they're right.", "quantities": [{"quantity": "Cl 2p3/2 binding energy from the Fermi level, in eV", "methods_and_checks": ["Plane-wave PAW DFT in VASP 6.6.1, as the difference of total energies with and without a core hole, corrected on a surface for the hole's periodic images. Each functional takes the same structure, which r²SCAN+rVV10 in our DFT code relaxed, mostly from a learned potential's proposal. Each element's binding energies are tied to one measured line, so the functionals' agreement on their size shows little, and it's their changes between members that test them. The runs have a frozen core, and on our test molecules r²SCAN's 2p shifts of Al, Si, P and S were on average 6 to 7% larger than all-electron PySCF's, by up to 0.6 eV, and some metals' were off by as large a share or more. A small shift whose initial- and final-state parts nearly cancel can be off by a larger one. A member with unlike atoms of an element gives the sort that its note names. Unless the quantity names an element, that atom can be of another element from one member to the next, as the one that binds comes first. Outside metals each face has its own zero, its vacuum level, so a change of binding energy between faces includes that of their potentials, and spectra wouldn't show it as it stands. Members can differ in their site and coverage, and their own records have the known errors."], "members": [{"member": "Hf", "note": "2p3/2 of Cl, bonded to 3 Rh of the surface; its sort is unchecked against measurements", "r²SCAN": 198.54, "RPBE": 198.62}, {"member": "Si", "note": "2p3/2 of Cl, bonded to 3 Rh of the surface; its sort is unchecked against measurements", "r²SCAN": 198.56, "RPBE": 198.64, "PBEsol": 198.69}, {"member": "Ti", "note": "2p3/2 of Cl, bonded to 3 Rh of the surface; its sort is unchecked against measurements", "r²SCAN": 198.53, "RPBE": 198.61, "PBEsol": 198.67}], "agreement": {"margin": 0.1, "all methods": {"on_each_member's_sign": {"agree": 3, "disagree": 0}, "on_each_pair's_order": {"agree": 0, "disagree": 0, "too_close_to_tell": 3}}, "RPBE against r²SCAN": {"on_each_member's_sign": {"agree": 3, "disagree": 0}, "on_each_pair's_order": {"agree": 0, "disagree": 0, "too_close_to_tell": 3}, "mean_difference": 0.08, "mean_absolute_difference_as_percent_of_the_mean_size": 0.0, "mean_absolute_difference_in_changes_between_members_as_percent_of_their_mean_size": null}, "PBEsol against r²SCAN": {"on_each_member's_sign": {"agree": 2, "disagree": 0}, "on_each_pair's_order": {"agree": 0, "disagree": 0, "too_close_to_tell": 1}, "mean_difference": 0.135, "mean_absolute_difference_as_percent_of_the_mean_size": 0.1, "mean_absolute_difference_in_changes_between_members_as_percent_of_their_mean_size": null}}}, {"quantity": "shift from the substrate's own line, of a surface atom that the species has changed, in eV", "methods_and_checks": ["Plane-wave PAW DFT in VASP 6.6.1, as the difference of total energies with and without a core hole, corrected on a surface for the hole's periodic images. Each functional takes the same structure, which r²SCAN+rVV10 in our DFT code relaxed, mostly from a learned potential's proposal. Each element's binding energies are tied to one measured line, so the functionals' agreement on their size shows little, and it's their changes between members that test them. The runs have a frozen core, and on our test molecules r²SCAN's 2p shifts of Al, Si, P and S were on average 6 to 7% larger than all-electron PySCF's, by up to 0.6 eV, and some metals' were off by as large a share or more. A small shift whose initial- and final-state parts nearly cancel can be off by a larger one. A member with unlike atoms of an element gives the sort that its note names. Unless the quantity names an element, that atom can be of another element from one member to the next, as the one that binds comes first. Outside metals each face has its own zero, its vacuum level, so a change of binding energy between faces includes that of their potentials, and spectra wouldn't show it as it stands. Members can differ in their site and coverage, and their own records have the known errors."], "members": [{"member": "Hf", "note": "3d5/2 of surface Rh bonded to 9 Rh, and to Cl of the species; its sort is unchecked against measurements", "r²SCAN": -0.33, "RPBE": -0.33}, {"member": "Si", "note": "3d5/2 of surface Rh bonded to 9 Rh, and to Si of the species; its sort is unchecked against measurements", "r²SCAN": -0.02, "RPBE": -0.06, "PBEsol": -0.1}, {"member": "Ti", "note": "3d5/2 of surface Rh bonded to 9 Rh, and to Ti of the species; its sort is unchecked against measurements", "r²SCAN": -0.1, "RPBE": -0.13, "PBEsol": -0.16}], "agreement": {"margin": 0.1, "all methods": {"on_each_member's_sign": {"agree": 1, "disagree": 0, "too_close_to_tell": 2}, "on_each_pair's_order": {"agree": 2, "disagree": 0, "too_close_to_tell": 1}}, "RPBE against r²SCAN": {"on_each_member's_sign": {"agree": 1, "disagree": 0, "too_close_to_tell": 2}, "on_each_pair's_order": {"agree": 2, "disagree": 0, "too_close_to_tell": 1}, "mean_difference": -0.0233, "mean_absolute_difference_as_percent_of_the_mean_size": 15.6, "mean_absolute_difference_in_changes_between_members_as_percent_of_their_mean_size": 12.9}, "PBEsol against r²SCAN": {"on_each_member's_sign": {"agree": 0, "disagree": 0, "too_close_to_tell": 2}, "on_each_pair's_order": {"agree": 0, "disagree": 0, "too_close_to_tell": 1}, "mean_difference": -0.07, "mean_absolute_difference_as_percent_of_the_mean_size": null, "mean_absolute_difference_in_changes_between_members_as_percent_of_their_mean_size": null}}}]}